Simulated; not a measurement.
{"formula": "Bi3Mn4O12(NO3)", "space_group": "P312", "property": "band gap", "method": {"name": "HSE06, without phonons or spin–orbit coupling, but for the values that name the coupling", "program": "dft", "known_error": "In our tests on 44 magnetic insulators of 3d metals, HSE06 missed the measured gap, mostly an edge of absorption, by 0.7 eV on average, and was usually too wide."}, "notes": ["Whether the gap is direct is judged in the zone of the magnetic cell, which is twice as large as the crystal's primitive cell and folds its bands.", "That is with the moments along c, and is only an estimate, since a magnet's band edges may be other states in the two methods.", "The remaining notes are on the crystal's structure and ground state.", "r²SCAN+U+rVV10 can choose the wrong magnetic order, or give one to a crystal that really has none."], "caution": "The crystal's structure or ground state is in some doubt; see the notes after the results.", "values": {"band_gap_eV": 2.37, "gap_type": "direct", "least_direct_gap_eV": 2.37, "band_gap_with_spin_orbit_eV": 2.25, "sizes_of_the_largest_moments_within_atomic_spheres_μB": {"Mn": 2.57}}, "measured": ["Measured on Bi3Mn4O12(NO3) (phase not stated): ordered moment 1.8 μB (for Mn, 3 K, field-induced antiferromagnetic order at 10 T; no long-range order in zero field, neutron powder diffraction)."], "structure": {"cell": {"a": 4.961, "c": 13.037}, "sites": [["Bi", "1a", 0, 0, 0], ["Bi", "2g", 0, 0, 0.3565], ["Mn", "2h", "1/3", "2/3", 0.1862], ["Mn", "2i", "2/3", "1/3", 0.1866], ["N", "1d", "1/3", "2/3", 0.5], ["O", "3k", 0.4792, 0.5208, 0.5], ["O", "6l", 0.0008, 0.3634, 0.7297], ["O", "6l", 0.3762, 0.0003, 0.1093]], "relaxed_in": "r²SCAN+U+rVV10 (U = 1.7 eV on Mn)", "starting_structure": "a calculated one from the Open Quantum Materials Database"}, "ground_state": {"method": "r²SCAN+U+rVV10", "program": "dft", "energy_above_hull_meV_per_atom": 0, "band_gap_eV": 1.58, "band_gap_with_spin_orbit_eV": 1.46, "magnetic_order": "antiferromagnetic"}, "notes_on_the_results": {"notes": ["The gap with spin–orbit coupling is HSE06's, less the 0.12 eV that the coupling takes from the gap in r²SCAN+U+rVV10 on this structure.", "The remaining notes are on the crystal's structure and ground state.", "In rougher runs, whose k-points may differ, another magnetic order lies only 2.8 meV per Mn above the one that is given, and has a gap in r²SCAN+U+rVV10 that is about 0.4 eV wider.", "The ground state's band edges weren't searched for again with spin–orbit coupling, so its gap with that may be too wide."]}, "run_times": {"this_property": ["HSE06 single point with band energies (46 atoms, 15 k-points, bands at 5 k-points, spin-polarised): 1.9 min on 32 vCPUs (AMD EPYC)."]}}